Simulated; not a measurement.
{"formula": "Ca3Cu2Ga7", "space_group": "R-3m", "property": "relaxed structure and formation energy", "method": {"name": "r²SCAN", "program": "dft", "known_error": "On alloys and other crystals with few anions or none in our tests, it missed measured formation enthalpies by 0.05 eV per atom and volumes by 1.5% on average. Its competing phases and elements may have used any of our builds. Put on one zero, their energies agreed within 0.13 meV per atom in nine of ten, but about one magnetic run in fifty ended in another state."}, "notes": ["A learned potential took the relaxation's first steps, and DFT finished it. No distortion of lower symmetry was looked for, except any that an order of spins or orbitals brings, so the crystal may be unstable against one.", "The hull is built from a list of measured and predicted phases of these elements, in the same method. Most of those were relaxed by a learned potential and then loosely by DFT, which in a few left the potential's cell as it was.", "In our tests the cohesive energies of 22 transition metals missed by 0.4 eV per atom on average, and a compound carries its elements' errors in proportion.", "The states at the Fermi level are averaged over about 0.1 eV.", "A label such as Ca1 counts that element's sites, in the structure's order.", "The formation energy is relative to fcc Ca, fcc Cu and α-Ga.", "Our list of phases has no other structure of this formula, so none was compared."], "values": {"formation_energy_eV_per_atom": -0.417, "energy_above_hull_meV_per_atom": 65, "cohesive_energy_eV_per_atom": 3.24, "band_gap_eV": 0.0, "states_at_fermi_level_per_eV_per_atom": 0.33, "unenhanced_sommerfeld_coefficient_mJ_per_K2_per_mol_of_atoms": 0.78, "density_g_per_cm3": 5.52, "volume_Å3_per_atom": 18.43, "magnetic_order": "none", "dimensions_of_bonding": 3, "is_polar": false, "nearest_neighbours_Å": {"Cu–Ga": 2.5, "Ga–Ga": 2.68, "Ca–Cu": 3.17, "Ca–Ga": 3.2}, "neighbours": {"Ca1": "6 Cu at 3.17 Å, 12 Ga at 3.39 Å and 2 Ca at 3.63 Å", "Ca2": "12 Ga (6 at 3.20, 3 at 3.23 and 3 at 3.25 Å) and 4 Ca (3 at 3.40 and 1 at 3.63 Å)", "Cu": "6 Ga (3 at 2.50 and 3 at 2.58 Å), 3 Ca at 3.17 Å and 3 Cu at 3.17 Å", "Ga1": "6 Ga at 2.78 Å and 6 Ca at 3.23 Å [icosahedron]", "Ga2": "2 Cu at 2.50 and 2.58 Å, 5 Ga (2 at 2.68, 1 at 2.78 and 2 at 2.81 Å) and 5 Ca (2 at 3.20, 1 at 3.25 and 2 at 3.39 Å) [icosahedron]"}, "lowest_mixture_of_other_formulas": [{"formula": "CaGa2", "space_group": "P6_3/mmc", "share_of_atoms": 0.536, "formation_energy_eV_per_atom": -0.601, "structure_is_from": "the Materials Project"}, {"formula": "CaCuGa3", "space_group": "Cmcm", "share_of_atoms": 0.298, "formation_energy_eV_per_atom": -0.424, "structure_is_from": "Alexandria"}, {"formula": "CaCu9Ga4", "space_group": "I4/mcm", "share_of_atoms": 0.167, "formation_energy_eV_per_atom": -0.201, "structure_is_from": "Alexandria"}], "energy_above_that_mixture_meV_per_atom": 65}, "structure": {"cell": {"a": 5.491, "c": 25.404}, "sites": [["Ca", "3a", 0, 0, 0], ["Ca", "6c", 0, 0, 0.1427], ["Cu", "6c", 0, 0, 0.3365], ["Ga", "3b", 0, 0, 0.5], ["Ga", "18h", 0.1626, 0.8374, 0.2553]], "relaxed_in": "r²SCAN", "before_relaxation": {"source": "a calculated one from the Alexandria database", "space_group": "R-3m", "cell": {"a": 5.548, "c": 25.853}, "sites": [["Ca", "3a", 0, 0, 0], ["Ca", "6c", 0, 0, 0.1422], ["Cu", "6c", 0, 0, 0.3362], ["Ga", "3b", 0, 0, 0.5], ["Ga", "18h", 0.1627, 0.8373, 0.2549]]}}, "notes_on_the_results": {"notes": ["The relaxed crystal is itself among the listed phases, one built by analogy with a form of Ca₃Cu₂Al₇.", "No moments survive from a start with parallel spins."]}, "run_times": {"relaxation_and_ground_state": ["The learned potential PET-MAD, first guess at the structure, which DFT may not use (12 atoms): 9 s on 4 vCPUs (Intel Xeon).", "r²SCAN single point, 4 runs (12 atoms): from 11 s (196 k-points, light settings) to 23 s (500 k-points) on 4 vCPUs (AMD EPYC), summing to 63 s.", "r²SCAN relaxation, 2 runs (12 atoms): 8 s (196 k-points, 5 steps) and 15 s (500 k-points, 4 steps) on 16 vCPUs (AMD EPYC).", "r²SCAN single point with band energies (12 atoms, 196 k-points, bands at 150 k-points): 14 s on 16 vCPUs (AMD EPYC).", "Together these used 15 vCPU-minutes."]}}